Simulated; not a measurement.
{"formula": "Sc3MgC", "space_group": "C2/m", "property": "plasma frequency and Fermi velocity", "method": {"name": "r²SCAN", "program": "The DFT code and BoltzTraP2 26.3.1", "known_error": "In our tests on 28 metals, its plasma frequencies missed the measured ones by 13% in the median and were mostly too high, most of all in the magnets Fe and FeSn, at 1.7 and 2.6 times the measured."}, "notes": ["BoltzTraP2 interpolated the bands from 2248 irreducible k-points. The sums over the Fermi surface are at 300 K, without spin–orbit coupling. The plasma frequency is Drude's, unscreened. All electrons are taken to have one mean free path λ, which isn't calculated. Correlations that make electrons heavier are left out.", "These are the figures of the magnetic order that is given, and can change much with that order."], "caution": "The crystal's structure or ground state is in some doubt; see the notes after the results.", "values": {"plasma_frequency_eV": 2.2, "rms_fermi_velocity_1e5_m_per_s": 2.53, "resistivity_times_mean_free_path_1e-16_ohm_m2": 29.1, "lowest_plasma_frequency_eV": 1.59, "highest_plasma_frequency_eV": 2.59, "resistivity_times_mean_free_path_along_best_axis_1e-16_ohm_m2": 24.1, "resistivity_times_mean_free_path_along_worst_axis_1e-16_ohm_m2": 42.4, "spin_polarisation_of_current_percent": -29}, "structure": {"cell": {"a": 10.646, "b": 4.654, "c": 8.894, "beta": 114.27}, "sites": [["Sc", "4i", 0.1069, 0, 0.1789], ["Sc", "4i", 0.1311, 0, 0.6875], ["Sc", "4i", 0.3599, 0, 0.0621], ["Mg", "4i", 0.3736, 0, 0.5573], ["C", "4i", 0.1226, 0, 0.9285]], "relaxed_in": "r²SCAN", "starting_structure": "a calculated one from the Alexandria database"}, "ground_state": {"method": "r²SCAN", "program": "dft", "energy_above_hull_meV_per_atom": 60, "magnetic_order": "ferromagnetic", "kind_of_order_is_decided_in_this_method": false}, "notes_on_the_results": {"notes": ["The plasma frequency is 2.59 eV along a, 2.29 along b and 1.59 normal to the ab plane, with a root mean square of 2.20.", "The resistivity times λ is 24.1 × 10⁻¹⁶ Ω m² at 6° from a, 26.3 along b and 42.4 at 6° from the normal to the ab plane, with a harmonic mean of 29.1.", "The mean plasma frequency is 1.31 eV for the majority spin and 1.76 eV for the minority spin, which add in squares. In these sums the two spins have 0.30 and 0.28 states per eV and atom, with root-mean-square velocities of 2.11 and 2.91 × 10⁵ m/s. With one relaxation time, the current's spin polarisation is 29%, in favour of the minority spin.", "The remaining notes are on the crystal's structure and ground state.", "The crystal lies 60 meV per atom above another structure of this formula, one from OQMD in space group Pm-3m.", "The magnetic order is undecided, since the lowest states are too close to rank with confidence. DFT often gives a metal weak moments that the real one lacks, so this one's may not be real."]}, "run_times": {"this_property": ["r²SCAN single point with band energies, 9 runs (10 atoms, 512 k-points, spin-polarised): from 33 s (bands at 749 k-points) to 78 s (bands at 750 k-points) on 16 vCPUs, summing to 8.1 min.", "BoltzTraP2, band interpolation and Boltzmann transport, 4 runs (10 atoms, 13 bands): from 5 s (116 irreducible k-points) to 31 s (2,248 irreducible k-points) on 4 vCPUs (AMD EPYC), summing to 49 s.", "Together these used 2.2 vCPU-hours."]}}